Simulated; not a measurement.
{"formula": "V3SnN", "space_group": "Cmcm", "property": "plasma frequency and Fermi velocity", "method": {"name": "r²SCAN", "program": "The DFT code and BoltzTraP2 26.3.1", "known_error": "In our tests on 28 metals, its plasma frequencies missed the measured ones by 13% in the median and were mostly too high, most of all in the magnets Fe and FeSn, at 1.7 and 2.6 times the measured."}, "notes": ["BoltzTraP2 interpolated the bands from 920 irreducible k-points. The sums over the Fermi surface are at 300 K, without spin–orbit coupling. The plasma frequency is Drude's, unscreened. All electrons are taken to have one mean free path λ, which isn't calculated. Correlations that make electrons heavier are left out.", "These are the figures of the magnetic order that is given, and can change much with that order.", "The remaining notes are on the crystal's structure and ground state.", "r²SCAN can give a metal moments that are too large, or that the real one lacks, and can choose the wrong order."], "structure": {"cell": {"a": 3.087, "b": 11.343, "c": 7.873}, "sites": [["V", "4c", 0, 0.03, 0.25], ["V", "8f", 0, 0.3922, 0.0488], ["Sn", "4c", 0, 0.7388, 0.25], ["N", "4a", 0, 0, 0]], "relaxed_in": "r²SCAN", "starting_structure": "a calculated one from the Open Quantum Materials Database"}, "values": {"plasma_frequency_eV": 2.25, "rms_fermi_velocity_1e5_m_per_s": 2.4, "resistivity_times_mean_free_path_1e-16_ohm_m2": 25.7, "lowest_plasma_frequency_eV": 0.99, "highest_plasma_frequency_eV": 3.35, "resistivity_times_mean_free_path_along_best_axis_1e-16_ohm_m2": 12.0, "resistivity_times_mean_free_path_along_worst_axis_1e-16_ohm_m2": 124}, "ground_state": {"method": "r²SCAN", "program": "dft", "energy_above_hull_meV_per_atom": 104, "magnetic_order": "antiferromagnetic"}, "notes_on_the_results": {"notes": ["The plasma frequency is 3.35 eV along a, 1.71 along c and 0.99 along b, with a root mean square of 2.25. On their own k-mesh, these sums have 0.46 states per eV and atom at the Fermi level.", "The resistivity times λ is 12.0 × 10⁻¹⁶ Ω m² along a, 38.7 along c and 124 along b, with a harmonic mean of 25.7."]}, "run_times": {"this_property": ["r²SCAN single point with band energies, 8 runs (20 atoms, 400 k-points, spin-polarised): from 38 s (bands at 144 k-points) to 2.2 min (bands at 320 k-points) on 16 vCPUs, summing to 10 min.", "BoltzTraP2, band interpolation and Boltzmann transport, 4 runs (20 atoms, 24 bands): from 6 s (144 irreducible k-points) to 9 s (920 irreducible k-points) on 4 vCPUs (AMD EPYC), summing to 28 s.", "Together these used 2.7 vCPU-hours."]}}